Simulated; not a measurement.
{"formula": "BaRhZnGa", "space_group": "R3m", "property": "plasma frequency and Fermi velocity", "method": {"name": "r²SCAN", "program": "The DFT code and BoltzTraP2 26.3.1", "known_error": "In our tests on 28 metals, its plasma frequencies missed the measured ones by 13% in the median and were mostly too high, most of all in the magnets Fe and FeSn, at 1.7 and 2.6 times the measured."}, "notes": ["BoltzTraP2 interpolated the bands from 264 irreducible k-points. The sums over the Fermi surface are at 300 K, without spin–orbit coupling. The plasma frequency is Drude's, unscreened. All electrons are taken to have one mean free path λ, which isn't calculated. Correlations that make electrons heavier are left out."], "values": {"plasma_frequency_eV": 4.41, "rms_fermi_velocity_1e5_m_per_s": 5.67, "resistivity_times_mean_free_path_1e-16_ohm_m2": 16.4, "lowest_plasma_frequency_eV": 2.43, "highest_plasma_frequency_eV": 5.12, "resistivity_times_mean_free_path_along_best_axis_1e-16_ohm_m2": 13.1, "resistivity_times_mean_free_path_along_worst_axis_1e-16_ohm_m2": 33.3}, "structure": {"cell": {"a": 4.384, "c": 17.238}, "sites": [["Ba", "3a", 0, 0, 0], ["Rh", "3a", 0, 0, 0.1867], ["Zn", "3a", 0, 0, 0.8138], ["Ga", "3a", 0, 0, 0.5207]], "relaxed_in": "r²SCAN", "starting_structure": "a calculated one from the Alexandria database"}, "ground_state": {"method": "r²SCAN", "program": "dft", "energy_above_hull_meV_per_atom": 61, "magnetic_order": "none"}, "notes_on_the_results": {"notes": ["The plasma frequency is 5.12 eV in the ab plane and 2.43 along c, with a root mean square of 4.41. On their own k-mesh, these sums have 0.55 states per eV and atom at the Fermi level.", "The resistivity times λ is 13.1 × 10⁻¹⁶ Ω m² in the ab plane and 33.3 along c, with a harmonic mean of 16.4."]}, "run_times": {"this_property": ["r²SCAN single point with band energies, 3 runs (4 atoms, 500 k-points): from 13 s (bands at 98 k-points) to 23 s (bands at 320 k-points) on 4 vCPUs (AMD EPYC), summing to 51 s.", "BoltzTraP2, band interpolation and Boltzmann transport, 2 runs (4 atoms, 3 bands): 9 s (98 irreducible k-points) and 10 s (264 irreducible k-points) on 4 vCPUs (AMD EPYC).", "Together these used 4.7 vCPU-minutes."]}}